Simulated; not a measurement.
{"formula": "Tl2AgPSe4", "space_group": "I-4", "property": "Bader charges", "method": {"name": "r²SCAN+rVV10, with Bader's analysis of the density", "program": "our DFT code", "known_error": "In our tests on over 100 crystals, our DFT code's and VASP's mean charges of an element differed by 0.01 e in the median, and by about 0.3 e at most, in perchlorates, where our DFT code's match a calculation with all the electrons."}, "notes": ["A Bader charge is not an oxidation state: in a salt it's usually smaller, and in an alloy it also counts how the atoms share the space.", "Our own script averages the atoms' charges, and gives any maximum of the density on a bond between two like atoms of a non-metal or metalloid to those atoms.", "The values leave out spin–orbit coupling.", "The remaining notes are on the crystal's structure and ground state.", "r²SCAN+rVV10 puts Cu's and Ag's filled d levels too high, so such a compound's gap is typically 0.6 to 1.1 eV too narrow, and can close."], "values": {"mean_charges_e": {"Tl": 0.58, "Ag": 0.32, "P": 0.51, "Se": -0.49}, "mean_basin_volumes_Å3": {"Tl": 31.5, "Ag": 22.7, "P": 15.3, "Se": 30.4}}, "structure": {"cell": {"a": 7.602, "c": 7.704}, "sites": [["Tl", "2a", 0, 0, 0], ["Tl", "2c", 0, 0.5, 0.25], ["Ag", "2b", 0, 0, 0.5], ["P", "2d", 0, 0.5, 0.75], ["Se", "8g", 0.1463, 0.2973, 0.5989]], "relaxed_in": "r²SCAN+rVV10", "starting_structure": "a calculated one from the Alexandria database"}, "ground_state": {"method": "r²SCAN+rVV10", "program": "our DFT code", "energy_above_hull_meV_per_atom": 44, "magnetic_order": "none"}, "run_times": {"this_property": ["Our DFT code, r²SCAN+rVV10 single point with Bader charges (8 atoms, 192 k-points): 44 s on 4 vCPUs (Intel Xeon)."]}}